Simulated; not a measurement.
{"formula": "V5Si3", "space_group": "I4/mcm", "property": "dilute substitutional solute", "of": {"solute": "B", "on_the_site_of": "Si"}, "method": {"name": "r²SCAN supercell, relaxed in a fixed cell and corrected for its strain", "program": "dft", "known_error": "In pure non-magnetic metals, plain r²SCAN missed 22 measured heats of solution by 0.13 eV on average and up to 0.5, 32 changes of volume by 0.6 Å³ and up to 3.8, with transition metals' the worst, and 18 bindings with a vacancy by 0.07 eV and up to 0.2, and all three heats at saturation were 0.3 to 0.7 eV too high; no compound was checked."}, "notes": ["One atom of B took the place of one of Si in a supercell of 48 atoms that repeats every 9.4 Å, and the atoms were relaxed in the fixed cell. Each of two unlike sites was calculated.", "An element's sites are numbered in the order in which the structure lists them."], "caution": "Some of these results are doubtful; see the notes after them.", "structure": {"cell": {"a": 9.351, "c": 4.697}, "sites": [["V", "4b", 0, 0.5, 0.25], ["V", "16k", 0.0745, 0.2246, 0], ["Si", "4a", 0, 0, 0.25], ["Si", "8h", 0.1659, 0.6659, 0]], "relaxed_in": "r²SCAN", "starting_structure": "a measured one from the Crystallography Open Database"}, "values": {"replaces": "Si", "site": ["Si", "4a", 0, 0, 0.25], "heat_of_solution_from_its_element_eV": -0.99, "chemical_potential_of_the_replaced_atom_for_that_heat_from_its_element_eV": -1.19, "heat_of_solution_at_saturation_eV": 0.74, "change_of_volume_Å3_per_solute_atom": -7.2}, "ground_state": {"method": "r²SCAN", "program": "dft", "energy_above_hull_meV_per_atom": 0, "magnetic_order": "none"}, "notes_on_the_results": {"notes": ["Its heat of solution on Si1 is −0.99 eV, counted from α-rhombohedral B (space group R-3m), so dissolving it gives off heat. That is for the growth of the host that favours the solute most, with a chemical potential, counted from the element at 0 K, of −1.19 eV for Si, in equilibrium with solid V₃Si from the Materials Project. The heat would be −0.13 eV on Si2. At saturation the heat on Si1 is 0.74 eV, with chemical potentials, counted from the elements at 0 K, of −1.73 eV for B and −1.19 eV for Si, in equilibrium with solid V₅SiB₂ from the Materials Project. The higher the heat at saturation, the less dissolves there. The other elements' sites weren't calculated, and may be cheaper.", "With the B on Si1, relaxing moves the nearest atoms: 2 Si by 0.09 Å inwards; 8 V by 0.09 Å inwards. The B stays on the site, and as nearest neighbours has 2 Si at 2.26 Å and 8 V at 2.42 Å. By the cell's stress and the host's bulk modulus, each atom of B would shrink the crystal by 7.2 Å³, or 56% of a mean atom's volume. For the fixed cell's strain, 0.04 eV has been taken off its energy there. This state has no moments, and no run started with one on the solute.", "On Si2 the B would change the volume by −6.4 Å³, and has 10 V at 2.32 to 2.64 Å.", "No site between the atoms was calculated, and B usually prefers one in a metal. Each cell was relaxed again after the B had been pushed 0.3 Å off its place, so that no symmetry could hold it. That gained no more than 0.02 eV. A lower form may still have been missed. Zero-point motion and the entropy of vibrations are left out."]}, "run_times": {"this_property": ["Choice of a supercell: 1 s on 16 vCPUs (Intel Xeon).", "r²SCAN single point (16 atoms, 648 k-points): 16 s on 4 vCPUs (AMD EPYC 9R45).", "r²SCAN single point, 6 runs: from 11 s (16 atoms, 648 k-points) to 87 s (48 atoms, 6×6×6 k-mesh) on 16 vCPUs (AMD EPYC), summing to 4.5 min.", "r²SCAN relaxation in a fixed cell, 6 runs (48 atoms, 3×3×3 k-mesh): from 23 s (4 steps) to 67 s (6 steps) on 16 vCPUs (AMD EPYC), summing to 4.5 min.", "Together these used 2.4 vCPU-hours.", "Its runs, timed or not, include those on the perfect crystal, but not any shared ones behind its elements' energies and its competing phases."]}}